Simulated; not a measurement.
{"material": "amorphous SiO₂/largely crystalline HfO₂ with an oxide layer of 75% Li and 25% Ga", "family": "dipole layers between amorphous silica and largely crystalline hafnia", "design": {"dopant": "Li", "codopant": "Ga", "share": 25}, "added_cations_1e14_per_cm2": {"Ga": 1.81, "Li": 5.44}, "method": "Learned potentials made this structure. NEP89 quenched the two films, and PET-MAD relaxed them, and then, with every mass set to 25 u, melted the middle of the stack at 5000 K, held it at 3200 K for 4.5 ps, cooled it to 1400 K in 9 ps and then to 100 K, and relaxed it. r²SCAN at 500 eV (PAW, Γ point, dipole correction) then relaxed it for up to 12 steps, towards 0.12 eV/Å. Atoms tagged 0 stayed where the potentials put them, and those tagged 2 moved as one body. The undoped stacks' and crystalline oxides' values were calculated beforehand in the DFT code, with the same PAW files. A threshold shift is the vacuum step of a blank, which is the same stack with a layer of HfO₂, less this stack's.", "check_against_measurements": "This method missed its check: for six elements, differences between mean shifts were 0.32 V off, where 0.25 was allowed and predicting no change gives 0.44. That supports a large change's direction, and not its size. The other quantities are unchecked. No measured shift was compared for Ga. No measured shift was compared for Li.", "limits": "There is no silicon channel, gate metal or fixed charge, and the layer was put at the interface by hand. The potentials have no explicit long-range electrostatics. PET-MAD's energies favour large dipoles more than r²SCAN's do, so it probably exaggerates differences between layers. The slab's free faces can set its gap. The melt's height is fixed by an assumed volume for each oxide, which the added thickness mostly repeats.", "note": "This is one small glass. Its step scatters from glass to glass by 0.6 to 1.2 V, depending on the layer, so only the mean of many is a prediction. A state's shares are as the DFT code divides it among the atoms, and another division would give other shares.", "zero_of_the_shifts": "The blank only adds HfO₂ to HfO₂, which should shift nothing, yet its vacuum step lies 0.26 ± 0.05 V from that of the stack with no layer, for an unknown cause. So the zero of these shifts is unsure by about that much, and those from the blank were mostly more negative than the measured ones.", "threshold_shift_of_all_cells_V": {"mean": -0.715, "standard_error": 0.075, "cells": 126, "mean_from_the_stack_with_no_layer": -0.449}, "r2SCAN": {"vacuum_step_hafnia_less_silica_eV": -1.001, "slab_gap_eV": 4.019, "highest_filled_state_shares": {"O": 0.94, "Si": 0.0, "Hf": 0.04, "Li": 0.01, "Ga": 0.01}, "lowest_empty_state_shares": {"O": 0.45, "Si": 0.01, "Hf": 0.51, "Li": 0.01, "Ga": 0.02}, "threshold_shift_V": -0.689, "largest_force_left_eV_per_angstrom": 0.115, "dopants": {"Ga": {"effective_coordination_number": 3.92, "oxygen_bond_angstrom": 1.847, "share_of_its_oxygens_on_Si": 0.43, "share_of_its_oxygens_on_Hf": 0.57}, "Li": {"effective_coordination_number": 2.7, "oxygen_bond_angstrom": 1.955, "share_of_its_oxygens_on_Si": 0.71, "share_of_its_oxygens_on_Hf": 0.36}}, "Si_O_Si_bridges": 44, "oxygens_on_one_Si": 8, "O_O_bonds": 0}, "structure_from_the_learned_potentials": {"cell_angstrom": [10.5, 10.5, 28.0], "elements": "O O O O O O O O O Si O O Si Si O Si Si Si O O O O O O O Si O O O O O Si O O O O O O O O O O Si Si Si O Si O O O Si O O O Si Si O O Si Si Si O Si O Si Si O O Si O Si Si O Hf O O O O O O O Hf Hf O O O Hf Hf O Hf O O O Hf Hf O Hf O O O Hf O O O O O O Hf O O O O Hf O O Hf O Hf Hf O O O O Hf O Hf O O O O O Hf O Hf Hf O Hf Hf O Hf O Hf O O Li O Li Ga Li O Li O O Li Li O Ga O", "tags": "10010001001010111010110111011000110111100011001000000010111011111011000022212112122111212112221111111212121121222111112212211211122222122122212211111111111111", "positions_angstrom": [[2.401, 2.543, 10.514], [7.977, 2.748, 7.084], [0.426, 9.484, 7.667], [1.428, 5.684, 15.033], [2.584, 2.646, 5.957], [4.185, 0.449, 6.418], [9.515, 9.741, 5.48], [1.762, 5.939, 10.117], [2.039, 4.202, 7.983], [7.746, 1.691, 8.28], [0.323, 9.74, 12.439], [6.371, 1.012, 7.823], [3.251, 1.824, 9.34], [0.568, 9.525, 6.04], [7.257, 3.527, 14.064], [5.071, 4.412, 9.509], [0.824, 5.417, 11.305], [9.56, 9.828, 8.454], [6.453, 10.252, 10.512], [1.297, 8.131, 5.543], [8.24, 6.064, 10.463], [3.975, 0.505, 9.948], [8.597, 4.931, 5.843], [8.148, 8.002, 12.382], [7.527, 2.068, 9.868], [0.998, 2.55, 11.373], [0.085, 3.268, 6.455], [8.709, 5.559, 13.219], [4.741, 4.592, 11.113], [8.351, 9.051, 7.699], [9.152, 0.88, 8.284], [5.559, 10.349, 7.076], [1.248, 2.493, 12.942], [10.371, 6.653, 11.647], [2.138, 6.81, 7.718], [2.288, 7.787, 13.299], [9.729, 9.476, 10.015], [5.667, 1.548, 14.858], [0.211, 3.96, 10.995], [9.245, 4.48, 8.427], [2.243, 1.184, 8.109], [7.773, 6.522, 7.794], [8.768, 6.628, 11.922], [4.792, 4.89, 12.686], [9.147, 3.828, 6.918], [1.614, 5.299, 5.66], [6.054, 2.528, 13.648], [8.038, 7.598, 5.457], [1.598, 0.23, 5.707], [6.657, 4.666, 9.054], [1.607, 3.85, 6.465], [4.051, 5.562, 8.977], [10.165, 6.702, 6.823], [6.602, 9.758, 5.936], [7.227, 1.048, 11.106], [1.216, 6.734, 6.383], [0.2, 1.304, 10.732], [4.657, 8.53, 10.853], [4.996, 9.732, 9.884], [2.69, 1.112, 6.54], [7.338, 5.163, 13.985], [1.754, 5.22, 12.608], [9.995, 10.466, 11.292], [3.888, 5.878, 13.639], [2.265, 6.248, 13.791], [8.066, 5.465, 8.974], [4.462, 2.942, 9.027], [8.543, 0.479, 11.854], [8.619, 6.443, 6.421], [5.19, 9.317, 8.308], [2.451, 5.576, 8.731], [8.099, 9.102, 6.087], [5.711, 3.823, 20.726], [4.242, 7.324, 22.113], [2.946, 2.077, 22.488], [4.406, 5.502, 18.628], [5.388, 9.073, 22.538], [7.168, 3.669, 16.982], [1.861, 9.132, 18.877], [8.241, 3.825, 20.536], [7.055, 0.324, 16.999], [6.828, 5.573, 21.016], [1.577, 2.076, 21.013], [1.845, 2.055, 18.909], [9.756, 5.524, 18.693], [7.196, 5.706, 18.68], [1.579, 9.075, 21.011], [0.735, 5.595, 17.07], [0.14, 2.073, 22.54], [3.145, 0.302, 18.416], [5.582, 9.055, 15.065], [2.947, 9.078, 22.485], [2.945, 5.579, 22.487], [4.242, 0.323, 22.116], [8.597, 3.841, 18.391], [6.221, 5.614, 12.876], [3.269, 3.787, 18.388], [6.341, 1.765, 12.255], [5.039, 7.226, 16.91], [4.375, 9.099, 18.594], [5.773, 9.164, 17.133], [2.992, 7.325, 20.528], [1.995, 7.422, 16.973], [5.386, 5.573, 22.538], [4.386, 2.025, 18.624], [8.196, 5.576, 22.492], [7.101, 2.037, 18.898], [5.863, 2.047, 17.212], [0.461, 3.826, 20.726], [9.851, 0.452, 16.871], [0.462, 7.326, 20.725], [0.14, 9.075, 22.538], [9.492, 7.325, 22.118], [1.916, 3.714, 16.921], [9.962, 3.824, 16.795], [5.884, 5.34, 17.147], [4.495, 0.326, 16.755], [0.586, 9.114, 17.042], [4.24, 3.823, 22.116], [8.242, 0.325, 20.534], [9.68, 9.108, 18.628], [8.198, 2.077, 22.493], [8.243, 7.324, 20.534], [0.574, 2.088, 17.302], [1.897, 5.571, 18.805], [6.829, 2.075, 21.018], [4.673, 3.758, 16.785], [9.649, 2.112, 18.749], [7.164, 8.787, 18.623], [2.991, 0.325, 20.53], [5.714, 0.325, 20.726], [9.494, 0.324, 22.117], [0.463, 0.325, 20.722], [1.577, 5.577, 21.012], [3.341, 7.294, 18.416], [5.388, 2.074, 22.543], [6.83, 9.075, 21.016], [8.523, 0.342, 18.388], [5.716, 7.324, 20.725], [9.492, 3.824, 22.12], [8.197, 9.077, 22.491], [8.74, 7.297, 18.511], [2.989, 3.825, 20.532], [0.139, 5.575, 22.541], [9.401, 8.916, 13.667], [1.832, 0.398, 16.903], [2.941, 1.975, 13.318], [4.536, 0.011, 14.861], [3.155, 7.929, 11.567], [9.889, 7.252, 16.85], [0.821, 4.024, 13.97], [3.05, 0.141, 13.854], [4.682, 3.408, 13.384], [6.526, 8.51, 11.625], [5.377, 7.221, 14.803], [6.853, 5.889, 15.345], [1.605, 9.479, 13.771], [0.412, 9.119, 15.056]]}, "structure_after_r2SCAN": {"cell_angstrom": [10.5, 10.5, 28.0], "elements": "O O O O O O O O O Si O O Si Si O Si Si Si O O O O O O O Si O O O O O Si O O O O O O O O O O Si Si Si O Si O O O Si O O O Si Si O O Si Si Si O Si O Si Si O O Si O Si Si O Hf O O O O O O O Hf Hf O O O Hf Hf O Hf O O O Hf Hf O Hf O O O Hf O O O O O O Hf O O O O Hf O O Hf O Hf Hf O O O O Hf O Hf O O O O O Hf O Hf Hf O Hf Hf O Hf O Hf O O Li O Li Ga Li O Li O O Li Li O Ga O", "tags": "10010001001010111010110111011000110111100011001000000010111011111011000022212112122111212112221111111212121121222111112212211211122222122122212211111111111111", "positions_angstrom": [[2.458, 2.518, 10.484], [7.977, 2.748, 7.084], [0.426, 9.484, 7.667], [1.514, 5.381, 14.905], [2.584, 2.646, 5.957], [4.185, 0.449, 6.418], [9.515, 9.741, 5.48], [1.753, 5.918, 10.108], [2.039, 4.202, 7.983], [7.746, 1.691, 8.28], [0.393, 9.614, 12.408], [6.371, 1.012, 7.823], [3.298, 1.8, 9.314], [0.568, 9.525, 6.04], [7.362, 3.244, 13.96], [5.071, 4.386, 9.478], [0.868, 5.287, 11.29], [9.56, 9.828, 8.454], [6.556, 10.139, 10.435], [1.297, 8.131, 5.543], [8.29, 6.049, 10.45], [4.061, 0.512, 9.941], [8.597, 4.931, 5.843], [8.219, 7.847, 12.463], [7.54, 2.043, 9.869], [1.058, 2.443, 11.331], [0.085, 3.268, 6.455], [8.803, 5.303, 13.104], [4.753, 4.479, 11.089], [8.351, 9.051, 7.699], [9.152, 0.88, 8.284], [5.559, 10.349, 7.076], [1.319, 2.311, 12.891], [10.443, 6.526, 11.691], [2.138, 6.81, 7.718], [2.402, 7.531, 13.151], [9.735, 9.407, 9.996], [5.814, 1.218, 14.742], [0.238, 3.84, 10.959], [9.245, 4.48, 8.427], [2.243, 1.184, 8.109], [7.773, 6.522, 7.794], [8.84, 6.5, 11.933], [4.864, 4.666, 12.673], [9.147, 3.828, 6.918], [1.614, 5.299, 5.66], [6.124, 2.282, 13.585], [8.038, 7.598, 5.457], [1.598, 0.23, 5.707], [6.657, 4.666, 9.054], [1.607, 3.85, 6.465], [4.051, 5.562, 8.977], [10.165, 6.702, 6.823], [6.602, 9.758, 5.936], [7.298, 0.942, 11.049], [1.216, 6.734, 6.383], [0.301, 1.177, 10.679], [4.68, 8.507, 10.857], [5.041, 9.701, 9.888], [2.69, 1.112, 6.54], [7.474, 4.873, 13.902], [1.893, 5.006, 12.498], [10.067, 10.371, 11.276], [3.989, 5.636, 13.661], [2.369, 6.012, 13.708], [8.066, 5.465, 8.974], [4.47, 2.936, 8.946], [8.621, 0.424, 11.818], [8.619, 6.443, 6.421], [5.19, 9.317, 8.308], [2.451, 5.576, 8.731], [8.099, 9.102, 6.087], [6.03, 3.37, 20.571], [4.56, 6.87, 21.958], [3.264, 1.624, 22.334], [4.685, 5.068, 18.511], [5.707, 8.62, 22.384], [7.421, 3.248, 16.846], [2.162, 8.68, 18.721], [8.56, 3.372, 20.381], [7.306, -0.106, 16.828], [7.146, 5.12, 20.862], [1.896, 1.623, 20.859], [2.134, 1.623, 18.741], [10.032, 5.087, 18.536], [7.481, 5.256, 18.56], [1.897, 8.622, 20.856], [0.981, 5.16, 16.958], [0.458, 1.62, 22.385], [3.421, -0.126, 18.266], [5.717, 8.675, 14.884], [3.265, 8.625, 22.331], [3.264, 5.126, 22.332], [4.56, -0.13, 21.961], [8.871, 3.394, 18.233], [6.305, 5.363, 12.868], [3.54, 3.356, 18.228], [6.336, 1.57, 12.166], [5.264, 6.804, 16.774], [4.671, 8.688, 18.443], [6.021, 8.742, 16.955], [3.31, 6.872, 20.374], [2.278, 6.987, 16.822], [5.705, 5.12, 22.384], [4.673, 1.595, 18.486], [8.514, 5.123, 22.338], [7.404, 1.59, 18.736], [6.127, 1.626, 17.074], [0.78, 3.373, 20.572], [10.107, 0.013, 16.731], [0.781, 6.872, 20.571], [0.458, 8.622, 22.384], [9.811, 6.872, 21.964], [2.179, 3.3, 16.759], [10.215, 3.384, 16.631], [6.141, 4.921, 17.052], [4.74, -0.087, 16.612], [0.854, 8.664, 16.92], [4.559, 3.369, 21.962], [8.56, -0.128, 20.379], [9.967, 8.667, 18.5], [8.516, 1.624, 22.339], [8.562, 6.871, 20.38], [0.838, 1.647, 17.148], [2.186, 5.136, 18.656], [7.147, 1.622, 20.864], [4.934, 3.344, 16.647], [9.938, 1.672, 18.592], [7.445, 8.353, 18.435], [3.31, -0.128, 20.375], [6.032, -0.128, 20.572], [9.813, -0.13, 21.962], [0.781, -0.128, 20.568], [1.895, 5.123, 20.858], [3.626, 6.872, 18.263], [5.707, 1.621, 22.388], [7.148, 8.621, 20.861], [8.785, -0.104, 18.223], [6.034, 6.871, 20.571], [9.81, 3.371, 21.965], [8.516, 8.624, 22.337], [9.003, 6.87, 18.361], [3.307, 3.372, 20.377], [0.457, 5.122, 22.386], [9.561, 8.696, 13.669], [2.097, -0.046, 16.754], [3.004, 1.707, 13.253], [4.697, -0.342, 14.728], [3.186, 7.643, 11.361], [10.16, 6.833, 16.712], [0.902, 3.783, 13.944], [3.194, -0.125, 13.749], [4.762, 3.18, 13.355], [6.58, 8.419, 11.672], [5.501, 6.836, 14.711], [7.099, 5.577, 15.296], [1.747, 9.222, 13.646], [0.613, 8.744, 14.941]]}, "run_times": ["melt and quench of 2 cells with the learned potential PET-MAD, 64 runs (158 atoms): 2,067 to 6,569 s each on 4 vCPUs (AMD EPYC, Intel Xeon).", "r²SCAN relaxation, 126 runs (158 atoms): 96 to 869 s each on 16 vCPUs (AMD EPYC, Intel Xeon).", "HSE06 single point, 4 runs (158 atoms): 362 to 880 s each on 16 vCPUs (AMD EPYC, Intel Xeon)."]}